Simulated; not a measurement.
{"formula": "Ag2ZnAl3", "space_group": "P6_3/mmc", "property": "optical response and colour of a metal", "method": {"name": "r²SCAN", "program": "dft", "known_error": "In our tests on 21 metals, its reflectance near 633 nm missed the measured one by 4 percentage points in the median, but by 19 to 28 in copper, TiN and AuAl₂, and in an earlier test by 38 in VN."}, "notes": ["The spectrum is that of independent particles, without local fields or spin–orbit coupling. The free electrons' damping isn't calculated, but taken as 0.1 eV. The transitions between bands are smeared by 0.1 eV, and their lifetimes, which would smooth peaks and dips, are left out.", "A reflectance is a flat surface's at normal incidence, and the colour is that of its mirror reflection in daylight. They and ε are means over polarisations. The film is free-standing and has that mean ε, and the sunlight is AM1.5G. The sphere is far smaller than the wavelength, and a value for a range is a mean over photon energy.", "r²SCAN puts the filled d bands of Ag too high, so any transitions from them begin too low, in a true metal by some tenths of an eV.", "The lowest plasmon is taken as the first energy at which ε₁ rises through zero with an ε₂ under 2, or under 5 if that zero is sharp. The strongest peak of energy loss can lie far higher. Over 8 eV ε₁ often grazes zero, so the plasmon can be many eV wide, and another zero could have counted. Its energy hasn't been tested against measurement."], "structure": {"cell": {"a": 2.926, "c": 26.085}, "sites": [["Ag", "4f", "1/3", "2/3", 0.0848], ["Zn", "2b", 0, 0, 0.25], ["Al", "2a", 0, 0, 0], ["Al", "4f", "1/3", "2/3", 0.6693]], "relaxed_in": "r²SCAN", "starting_structure": "a calculated one from the Alexandria database"}, "values": {"unscreened_plasma_energy_of_free_electrons_eV": 6.38, "least_unscreened_plasma_energy_over_polarisations_eV": 5.34, "polarisation_of_plasmon_and_onset": "across c", "lowest_plasmon_eV": 13.07, "interband_onset_eV": null, "reflectance_percent": {"450 nm": 79, "550 nm": 80, "633 nm": 80, "650 nm": 80}, "permittivity_at_633_nm": {"ε1": -26, "ε2": 26}, "interband_ε2": {"0.5 eV": 203, "0.75 eV": 109, "1 eV": 68, "1.25 eV": 53, "1.5 eV": 39, "2 eV": 25, "3 eV": 12, "5 eV": 3.0}, "plasmonic_quality_−ε1/ε2_at_633_nm": 1.0, "colour_CIELAB": {"L*": 92, "a*": -1, "b*": 1, "C*": 1}, "sunlight_absorbed_by_an_opaque_piece_percent": 20, "daylight_through_a_10_nm_film_percent": 14, "width_of_hyperbolic_range_eV": 0.0, "absorption_of_a_small_sphere_in_water_um2_per_um3": {"400 to 700 nm": 6.7, "700 to 1350 nm": 1.9}, "mean_interband_ε2_from_800_to_2500_nm": 84}, "ground_state": {"method": "r²SCAN", "program": "dft", "energy_above_hull_meV_per_atom": 45, "magnetic_order": "none"}, "notes_on_the_results": {"notes": ["The free electrons' plasma energy is 6.38 eV (6.8 across c and 5.3 along c). The plasmon is given for light polarised across c, where the crystal conducts best. With the transitions between bands, the lowest plasmon lies at 13.07 eV, where that polarisation's ε₁ rises through zero and ε₂, with the free electrons' part, is 0.97.", "For light polarised across c, the ε₂ of the transitions between bands is already over 1 at 0.3 eV, the lowest energy that is looked at, so no onset is given. A clear window, in which it stays under 1 just above the plasmon, is looked for only where the plasmon lies under 5 eV.", "At 633 nm, by axis, ε is −36 + 20i across c and −7.3 + 39i along c. Depending on the polarisation, it reflects 86% across c and 67% along c, a contrast of 19 points.", "The absorption of a small sphere of it in water has no strong, clear peak between 0.5 and 5 eV, but rises to 123 μm² per μm³ by 5 eV. The sphere's plasmon needs ε₁ near −3.5 and a small ε₂.", "From 1.56 eV to 1.67 eV, ε₁ is negative for one polarisation and positive for another, and that is the widest of several such stretches. But to count as hyperbolic it has to be larger in size than ε₂ in both, and no such range is 0.05 eV wide. Within that stretch it comes nearest at 1.60 eV, where ε is −53 + 33i across c and 0.44 + 40i along c."]}, "run_times": {"this_property": ["r²SCAN single point with independent-particle optics (12 atoms, 450 k-points, 121 bands, k·p interpolation between the k-points): 2.1 min on 4 vCPUs (AMD EPYC)."]}}